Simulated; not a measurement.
{"molecule": "SnMe3(dmp)", "what": "The cross section and rate for the ionisation of (3-dimethylaminopropyl)trimethyltin by electrons, with its polarisability, in the gas", "formula": "C8H21NSn", "ligands": {"Me": "methyl", "dmp": "3-dimethylaminopropyl"}, "about": "Each species is calculated as one molecule in vacuum, in its lowest form found. Molecules are chosen to fill series, and some have never been made.", "series": ["The ions of MMe3(dmp), in the gas", "The ions of SnMe3X, in the gas"], "method": {"structure": "The lowest form found of the neutral, a singlet, from starts that the learned potential OrbMol-v2 proposed. It was relaxed in ωB97X-D3(BJ), in PySCF.", "cross_section": "The binary-encounter-Bethe (BEB) model of Kim and Rudd (Phys. Rev. A 50, 3954), a formula with no fitted constant, on the binding and kinetic energies of Hartree–Fock orbitals from PySCF 2.15.1. Those are in def2-TZVP. The level with the largest share (78%) of the orbital that ωB97X-D3(BJ)'s ion lacks is moved to ωB97M-V's vertical ionisation energy, as is any that lies above that, and the others keep Hartree–Fock's energies, which are often too deep. The rates depend strongly on those levels, so they're rougher than the peak. It's the total over all the ions that a collision gives, but leaves out excitation followed by autoionisation. Orbitals of like energies are listed together. Atoms beyond Ne have that basis uncontracted, and SBKJC core potentials, after Huo and Kim (Chem. Phys. Lett. 319, 576). Ionisation from those cores is left out.", "on_G₀W₀'s_levels": "The same sum, on ωB97X-D3(BJ)'s orbitals in that basis, with their binding energies from PySCF's G₀W₀ (density-fitted, by analytic continuation), and with no level moved. Each estimates a band of the photoelectron spectrum, without spin–orbit coupling, though beyond about 20 eV a real band often breaks up into satellites. Levels that DFT puts deeper than 40 eV only keep DFT's energies, and are marked so. A level's make-up is Löwdin's, in the free atoms' orbitals.", "dipole_and_polarisability": "ωB97M-V without its VV10 term, in PySCF, with all electrons in x2c-TZVPPall and diffuse functions. The polarisability is the electronic part alone, from the dipole in small static fields."}, "checks_against_measurements": ["On 13 measured peak cross sections of main-group molecules (etchants, CO2 and halides of Si, Ga, Ge and Sn), BEB on Hartree–Fock's levels is off by a mean of 1.54 Å² (20.6%), and it misses the limits that were set beforehand (20% in values, 50% in their differences, and 85% of those with the right sign). Its mean signed error is -9.8%, and its largest is 3.71 Å². Its differences between related molecules are 38% off, and 10 of the 11 that are clearly not zero have the right sign. On those 13, BEB on G₀W₀'s levels is off by 22.7%, and misses the limits too. On 7 more (alcohols, oxides of nitrogen and C2H2), which are too few to judge, the two are off by 12.5% and 20.6%, or 16.1% and 19.5% with a rough value for SiMe4.", "The rates, and the cross sections away from the peak, aren't checked.", "On 240 measured photoelectron bands up to 20 eV, of 50 small closed-shell molecules with no metal (matched in order), G₀W₀ is off by a mean of 0.24 eV (1.6%) and at most 1.0 eV, which passes the limit of 3% that was set beforehand. On 58 measured first bands of closed shells, many with heavy atoms, G₀W₀ is off by a mean of 0.15 eV (1.3%) and at most 0.5 eV, which passes the limit of 3% that was set beforehand. Radicals' aren't checked.", "On 16 measured polarisabilities (of hydrides, halides, three metallocenes and OsO4), ωB97M-V is off by a mean of 0.31 Å³ (3.6%), which passes the limit of 6% that was set beforehand, as do its trends. It had no case like this one, so this counts as unchecked."], "vertical_ionisation_energy_eV": {"ωB97M-V": 8.29, "PBE0-D3(BJ)": 7.84, "r²SCAN-D4": 7.58, "B2GP-PLYP-D3(BJ)": 8.23}, "Hartree–Fock_orbitals_[binding_eV,kinetic_eV,electrons]": [[9.5, 35.3, 2, "moved to the ionisation energy"], [10.0, 28.3, 2], [10.4, 25.8, 2], [10.5, 33.4, 2], [12.8, 33.6, 4], [13.8, 33.2, 4], [14.1, 27.4, 6], [14.6, 25.5, 8], [15.1, 25.4, 4], [15.9, 22.9, 2], [16.0, 26.5, 2], [16.9, 31.0, 2], [17.9, 27.2, 4], [21.0, 34.6, 2], [22.8, 36.4, 2], [24.4, 32.6, 4], [25.2, 33.2, 4], [26.0, 36.4, 2], [28.4, 35.9, 2], [33.6, 45.8, 2], [305.3, 436.0, 16], [423.3, 601.9, 2]], "BEB_cross_section_Å²": {"10 eV": 0.339, "12 eV": 1.39, "15 eV": 3.7, "20 eV": 10.1, "30 eV": 19.4, "50 eV": 26.9, "70 eV": 28.4, "100 eV": 27.4, "200 eV": 21.5, "500 eV": 12.4, "1000 eV": 7.5}, "its_peak": {"eV": 72, "Å²": 28.4}, "BEB_rate_coefficient_for_Maxwellian_electrons_m³_per_s": {"kT = 2 eV": {"value": 7.7e-16, "with_the_methods'_highest_and_lowest_ionisation_energies": [7.7e-16, 9.9e-16]}, "kT = 3 eV": {"value": 5.8e-15, "with_the_methods'_highest_and_lowest_ionisation_energies": [5.8e-15, 6.6e-15]}, "kT = 5 eV": {"value": 3.7e-14, "with_the_methods'_highest_and_lowest_ionisation_energies": [3.7e-14, 3.9e-14]}, "kT = 10 eV": {"value": 1.9e-13, "with_the_methods'_highest_and_lowest_ionisation_energies": [1.9e-13, 2e-13]}}, "on_G₀W₀'s_levels": {"G₀W₀_levels_[binding_eV,kinetic_eV,electrons,make-up]": [[8.6, 41.0, 2, "45% N 2p, 31% C 2p"], [9.4, 29.3, 2, "63% C 2p"], [9.8, 28.2, 4, "63% C 2p"], [12.0, 34.0, 4, "64% C 2p, 31% H 1s"], [12.7, 35.4, 2, "54% C 2p, 27% H 1s"], [13.1, 29.9, 6, "58% C 2p, 37% H 1s"], [13.3, 26.6, 2, "59% C 2p, 37% H 1s"], [13.7, 26.0, 8, "59% C 2p, 36% H 1s"], [14.2, 26.6, 4, "60% C 2p, 32% H 1s"], [14.7, 23.5, 2, "57% C 2p"], [14.8, 26.6, 2, "63% C 2p, 29% H 1s"], [15.6, 31.0, 2, "55% C 2p"], [16.4, 27.4, 4, "56% C 2p, 22% H 1s"], [18.8, 35.4, 2, "33% H 1s, 31% C 2p"], [20.2, 37.2, 2, "31% C 2s, 31% H 1s"], [21.4, 33.5, 4, "52% C 2s, 40% H 1s"], [22.0, 33.8, 4, "48% C 2s, 31% H 1s"], [23.0, 37.4, 2, "46% C 2s, 31% H 1s"], [24.5, 36.7, 2, "58% C 2s, 21% H 1s"], [28.6, 46.4, 2, "41% N 2s, 28% C 2s"], [279.4, 435.5, 16, "99% C 1s", "DFT's"], [392.3, 601.4, 2, "100% N 1s", "DFT's"]], "BEB_cross_section_Å²": {"10 eV": 0.401, "12 eV": 1.69, "15 eV": 5.06, "20 eV": 12.5, "30 eV": 22.8, "50 eV": 30.6, "70 eV": 31.9, "100 eV": 30.6, "200 eV": 23.7, "500 eV": 13.6, "1000 eV": 8.19}, "its_peak": {"eV": 69, "Å²": 31.9}, "BEB_rate_coefficient_for_Maxwellian_electrons_m³_per_s": {"kT = 2 eV": 9.5e-16, "kT = 3 eV": 7.3e-15, "kT = 5 eV": 4.6e-14, "kT = 10 eV": 2.3e-13}, "agreement": "Its first level, at 8.58 eV, is 3% above ωB97M-V's vertical ionisation energy. Its peak is 12% above that on Hartree–Fock's levels, and its rate at kT = 3 eV is 25% above theirs."}, "in_ωB97M-V": {"dipole_moment_D": 1.88, "mean_polarisability_Å³": 22.2}, "atoms_in_ωB97X-D3(BJ)_Å": "Sn 0.000 0.000 0.000; C -1.293 1.699 -0.091; H -2.228 1.487 0.448; H -1.538 1.952 -1.132; H -0.819 2.576 0.375; C -0.813 -1.242 1.558; H -1.859 -1.509 1.340; H -0.789 -0.723 2.529; H -0.236 -2.176 1.658; C -0.081 -1.190 -1.774; H -0.392 -0.588 -2.639; H 0.898 -1.640 -1.998; H -0.807 -2.005 -1.635; C 1.980 0.421 0.715; C 3.028 0.880 -0.299; C 2.603 2.121 -1.080; N 1.483 1.866 -1.988; C 1.913 1.145 -3.179; C 0.827 3.108 -2.372; H 1.870 1.181 1.509; H 2.318 -0.497 1.223; H 3.979 1.113 0.212; H 3.263 0.061 -1.000; H 3.467 2.547 -1.636; H 2.280 2.891 -0.360; H 2.654 1.726 -3.769; H 2.365 0.182 -2.910; H 1.046 0.939 -3.823; H -0.041 2.889 -3.013; H 1.506 3.787 -2.931; H 0.466 3.637 -1.479", "run_times": ["ωB97X-D3(BJ) relaxations of a neutral species, with its vibrations, and its single points in four functionals and with spin–orbit coupling, and its ions at that structure, its Hartree–Fock orbitals and its dipole in small fields, in PySCF (31 atoms): 1,413 s on 16 vCPUs (AMD EPYC).", "ωB97X-D3(BJ) single points of a neutral and its cation, with the neutral's Hartree–Fock orbitals and G0W0 levels, in PySCF (31 atoms): 331 s on 16 vCPUs (Intel Xeon)."]}